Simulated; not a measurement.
{"formula": "Tl3Ac2ScSe6", "space_group": "C2/m", "property": "orbital make-up of the electronic states", "method": {"name": "r²SCAN+rVV10, with Löwdin's projections of the states", "program": "our DFT code", "known_error": "In our tests on 61 crystals, our DFT code and VASP agreed within 0.05 eV on a centre and 1 point on a share nine times in ten, but another choice of orbitals often changes a share by 10 to 60% of itself, and typically moves a centre by 0.1 eV, or by 0.3 for an early metal's d and 0.7 for a metal's p."}, "notes": ["Our DFT code projects the states on free atoms' orbitals, made orthogonal by Löwdin's method, and our own script averages over energy, so counts and shares are approximate.", "A shell's centre is the mean energy of the middle 80% of its filled states, over all its element's atoms, and its marks are the means around their 10% and 90% points. Its count includes its share of the bonds, so a formally empty shell has one too.", "Energies are from the valence-band top, and states are counted down to −12 eV, or −17 for Tl 6s, Tl 6p, Sc 3d, Ac 6d and Se 4p. A shell may have gaps between its marks, so its centre is a mean and needn't be a level. Weight in a distant band can pull a mark far out, and the centre too.", "The shares of the highest filled and the lowest empty state are means over any states that are degenerate with them. Those within 0.3 eV can differ, since a flatter band nearby can outweigh that state.", "The rest of the states lies in shells that aren't named, such as most elements' outer s, or in no orbital, as between the atoms. Most metals' empty p shells aren't projected on, so their neighbours' counts and shares take in part of that weight.", "The d shells of Sc and Ac are wide enough to take in part of the neighbours' states, so their weight in the filled states can be too high.", "The f shell of Ac is empty in the free atom, so its count is mixed in from other states, and its weight in the filled states depends much on the projection.", "These states are calculated without spin–orbit coupling, which would split Se 4p and Tl 6p.", "The remaining notes are on the crystal's structure and ground state.", "The gap in r²SCAN+rVV10 is typically 20 to 30% too narrow, by our tests."], "values": {"filled_shells": {"Tl 6s": {"electrons_per_atom": 1.9, "centre_eV": -4.72, "lower_mark_eV": -5.9, "upper_mark_eV": -1.1}, "Tl 6p": {"electrons_per_atom": 0.9, "centre_eV": null, "lower_mark_eV": null, "upper_mark_eV": -1.7}, "Sc 3d": {"electrons_per_atom": 1.6, "centre_eV": null, "lower_mark_eV": null, "upper_mark_eV": -1.3}, "Ac 6d": {"electrons_per_atom": 1.8, "centre_eV": null, "lower_mark_eV": null, "upper_mark_eV": -1.5}, "Ac 5f": {"electrons_per_atom": 0.4, "centre_eV": -2.27, "lower_mark_eV": -5.0, "upper_mark_eV": -1.0}, "Se 4p": {"electrons_per_atom": 4.6, "centre_eV": -2.3, "lower_mark_eV": -4.1, "upper_mark_eV": -1.2}}, "shares_within_0.3_eV_of_the_valence_band_top_percent": {"Se 4p": 70, "Tl 6s": 20, "Ac 5f": 5, "Tl 6p": 2, "Ac 6d": 1, "Sc 3d": 1, "the rest": 2}, "shares_within_0.3_eV_of_the_conduction_band_bottom_percent": {"Sc 3d": 39, "Ac 6d": 34, "Tl 6p": 9, "Se 4p": 8, "Ac 5f": 2, "the rest": 8}, "shares_of_the_highest_filled_state_percent": {"Se 4p": 72, "Tl 6s": 21, "Ac 5f": 5, "Tl 6p": 1, "the rest": 2}, "shares_of_the_lowest_empty_state_percent": {"Ac 6d": 45, "Sc 3d": 29, "Tl 6p": 10, "Se 4p": 5, "Ac 5f": 1, "the rest": 9}}, "structure": {"cell": {"a": 7.551, "b": 13.001, "c": 7.982, "beta": 108.17}, "sites": [["Tl", "2a", 0, 0, 0], ["Tl", "4g", 0, 0.3297, 0], ["Sc", "2d", 0, 0.5, 0.5], ["Ac", "4h", 0, 0.1662, 0.5], ["Se", "4i", 0.2703, 0, 0.7189], ["Se", "8j", 0.22, 0.3498, 0.7088]], "relaxed_in": "r²SCAN+rVV10", "starting_structure": "a calculated one from the Alexandria database"}, "ground_state": {"method": "r²SCAN+rVV10", "program": "our DFT code", "energy_above_hull_meV_per_atom": 51, "magnetic_order": "none"}, "notes_on_the_results": {"notes": ["Part of Tl 6p lies far down, among the s bands, which pull its lower mark down to −12.6 eV, and can pull its centre too, which comes out at −4.25 eV, so neither is given as a value.", "Part of Sc 3d lies far down, among the s bands, which pull its lower mark down to −7.6 eV, and can pull its centre too, which comes out at −2.41 eV, so neither is given as a value.", "Part of Ac 6d lies far down, among the s bands, which pull its lower mark down to −12.5 eV, and can pull its centre too, which comes out at −4.05 eV, so neither is given as a value."]}, "run_times": {"this_property": ["Our DFT code, r²SCAN+rVV10 single point with density of states (12 atoms, 4×4×4 k-mesh, 648-point k-mesh for the density of states): 80 s on 16 vCPUs (Intel Xeon)."]}}